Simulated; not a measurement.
{"material": "amorphous SiO₂/largely crystalline HfO₂ with an oxide layer of Ga", "family": "dipole layers between amorphous silica and largely crystalline hafnia", "design": {"dopant": "Ga", "codopant": null, "share": 50}, "added_cations_1e14_per_cm2": {"Ga": 7.26}, "method": "Learned potentials made this structure. NEP89 quenched the two films, and PET-MAD relaxed them, and then, with every mass set to 25 u, melted the middle of the stack at 5000 K, held it at 3200 K for 4.5 ps, cooled it to 1400 K in 9 ps and then to 100 K, and relaxed it. r²SCAN at 500 eV (PAW, Γ point, dipole correction) then relaxed it for up to 12 steps, towards 0.12 eV/Å. Atoms tagged 0 stayed where the potentials put them, and those tagged 2 moved as one body. The undoped stacks' and crystalline oxides' values were calculated beforehand in the DFT code, with the same PAW files. A threshold shift is the vacuum step of a blank, which is the same stack with a layer of HfO₂, less this stack's.", "check_against_measurements": "This method missed its check: for six elements, differences between mean shifts were 0.32 V off, where 0.25 was allowed and predicting no change gives 0.44. That supports a large change's direction, and not its size. The other quantities are unchecked. No measured shift was compared for Ga.", "limits": "There is no silicon channel, gate metal or fixed charge, and the layer was put at the interface by hand. The potentials have no explicit long-range electrostatics. PET-MAD's energies favour large dipoles more than r²SCAN's do, so it probably exaggerates differences between layers. The slab's free faces can set its gap. The melt's height is fixed by an assumed volume for each oxide, which the added thickness mostly repeats.", "note": "This is one small glass. Its step scatters from glass to glass by 0.6 to 1.2 V, depending on the layer, so only the mean of many is a prediction. A state's shares are as the DFT code divides it among the atoms, and another division would give other shares.", "zero_of_the_shifts": "The blank only adds HfO₂ to HfO₂, which should shift nothing, yet its vacuum step lies 0.26 ± 0.05 V from that of the stack with no layer, for an unknown cause. So the zero of these shifts is unsure by about that much, and those from the blank were mostly more negative than the measured ones.", "threshold_shift_of_all_cells_V": {"mean": 0.137, "standard_error": 0.067, "cells": 128, "mean_from_the_stack_with_no_layer": 0.402}, "r2SCAN": {"vacuum_step_hafnia_less_silica_eV": -2.291, "slab_gap_eV": 3.348, "highest_filled_state_shares": {"O": 0.93, "Si": 0.07, "Hf": 0.0, "Ga": 0.0}, "lowest_empty_state_shares": {"O": 0.4, "Si": 0.0, "Hf": 0.6, "Ga": 0.0}, "threshold_shift_V": 0.732, "largest_force_left_eV_per_angstrom": 0.087, "dopants": {"Ga": {"effective_coordination_number": 4.15, "oxygen_bond_angstrom": 1.877, "share_of_its_oxygens_on_Si": 0.39, "share_of_its_oxygens_on_Hf": 0.48}}, "Si_O_Si_bridges": 41, "oxygens_on_one_Si": 13, "O_O_bonds": 0}, "structure_from_the_learned_potentials": {"cell_angstrom": [10.5, 10.5, 29.0], "elements": "O O Si O O O O Si Si O O Si O O O Si O O Si Si Si O O Si O O O Si O O Si Si O O O O O Si Si O O O Si Si O O Si O O Si O O O O O O O O O Si O Si Si O O O O Si Si O O Si O Hf O Hf O Hf Hf O O Hf Hf O O O O Hf O O O O O O O Hf O Hf O Hf O Hf O O Hf O O Hf O O O Hf O Hf O O O O O Hf O O O Hf O O O O Hf Hf O Hf Hf Hf O O O Hf O O O O O Hf Ga O Ga O Ga O O Ga O O O Ga Ga O O O O Ga O Ga", "tags": "01110100010100111001001000001100110001001010111011101010000110101111011111221112112122221122211211111212211122222222111112111212122112122221122211111111111111111111", "positions_angstrom": [[2.293, 9.936, 7.45], [7.731, 0.88, 10.526], [1.714, 0.812, 16.331], [2.708, 5.501, 10.979], [10.026, 10.475, 7.656], [7.558, 8.015, 13.813], [7.614, 9.796, 6.347], [3.198, 8.731, 6.856], [0.568, 2.601, 8.923], [4.278, 1.358, 12.78], [9.346, 1.275, 5.559], [4.13, 10.402, 12.062], [1.461, 1.271, 8.931], [9.196, 4.045, 5.69], [5.475, 3.695, 12.743], [6.879, 6.439, 9.88], [6.808, 6.194, 15.504], [6.15, 9.936, 8.502], [1.002, 10.329, 8.35], [6.707, 4.454, 12.011], [3.392, 6.002, 7.732], [3.493, 7.612, 8.009], [7.477, 5.341, 13.103], [0.441, 7.893, 6.056], [5.853, 1.203, 6.541], [0.282, 7.858, 7.697], [1.754, 5.787, 7.799], [6.083, 5.442, 6.998], [7.978, 7.418, 10.234], [5.29, 10.449, 10.89], [0.398, 6.431, 8.508], [9.341, 2.633, 6.479], [6.085, 5.478, 10.891], [3.795, 3.102, 10.785], [2.081, 8.043, 5.784], [0.166, 2.857, 7.381], [4.703, 9.292, 6.374], [2.981, 4.239, 9.987], [6.062, 10.117, 6.886], [10.09, 9.16, 5.475], [2.867, 3.5, 13.224], [6.029, 2.026, 9.001], [1.444, 6.444, 11.321], [9.2, 10.286, 6.25], [0.83, 9.472, 9.749], [1.518, 3.75, 9.521], [1.393, 9.431, 11.274], [9.614, 5.577, 7.912], [9.36, 2.033, 12.507], [4.089, 2.906, 12.375], [9.773, 2.468, 9.908], [6.267, 6.156, 8.441], [3.787, 6.238, 14.603], [4.55, 5.86, 6.531], [2.698, 10.39, 11.317], [10.116, 6.56, 5.544], [7.469, 5.895, 6.225], [5.995, 3.833, 7.002], [8.076, 2.392, 7.459], [6.308, 0.552, 9.76], [4.132, 9.211, 13.205], [9.087, 5.544, 6.335], [8.656, 2.149, 11.059], [3.85, 4.76, 8.702], [0.344, 9.735, 12.449], [1.18, 7.857, 14.357], [2.018, 7.924, 11.556], [0.403, 6.359, 14.191], [6.465, 2.39, 7.484], [7.664, 3.454, 11.193], [0.404, 6.462, 10.085], [7.77, 6.479, 14.215], [4.448, 7.048, 17.504], [8.217, 0.776, 19.364], [4.721, 0.582, 21.516], [8.213, 1.844, 23.095], [1.289, 7.511, 17.836], [1.142, 6.005, 19.329], [2.929, 3.488, 18.14], [6.459, 2.995, 23.524], [5.772, 0.924, 15.308], [5.076, 5.582, 16.118], [9.959, 4.429, 21.992], [10.041, 1.948, 19.258], [4.72, 5.832, 21.51], [9.966, 0.553, 23.469], [1.209, 0.587, 21.511], [4.715, 7.091, 23.092], [4.726, 2.18, 17.852], [1.122, 4.521, 17.952], [9.968, 8.244, 23.522], [8.216, 8.56, 21.709], [4.718, 8.558, 21.703], [4.758, 9.844, 17.94], [9.659, 7.192, 19.007], [4.714, 1.844, 23.095], [8.251, 9.674, 18.116], [4.752, 6.139, 19.408], [6.414, 9.924, 19.865], [6.54, 3.34, 18.149], [3.26, 0.984, 15.993], [1.21, 1.844, 23.094], [3.392, 8.838, 15.898], [1.21, 3.311, 21.702], [1.212, 7.095, 23.089], [2.916, 9.919, 19.762], [0.666, 5.937, 12.638], [9.834, 3.216, 17.526], [6.469, 0.554, 23.466], [4.713, 3.306, 21.7], [2.962, 5.802, 23.454], [9.966, 9.681, 21.995], [8.208, 5.837, 21.512], [2.961, 4.425, 21.99], [8.21, 3.31, 21.704], [1.204, 5.835, 21.509], [6.485, 4.686, 19.857], [2.913, 4.715, 19.805], [4.744, 4.677, 18.052], [10.114, 8.778, 17.872], [3.037, 7.215, 19.627], [2.963, 8.242, 23.52], [6.467, 1.911, 19.663], [4.718, 0.789, 19.413], [9.976, 4.821, 19.937], [6.464, 5.802, 23.468], [1.386, 10.123, 17.545], [6.463, 8.244, 23.525], [3.049, 8.511, 18.03], [6.468, 9.677, 21.998], [8.221, 0.586, 21.513], [1.227, 0.816, 19.409], [8.235, 5.866, 19.427], [6.462, 4.429, 21.994], [3.5, 3.853, 16.019], [9.96, 2.996, 23.522], [2.963, 0.552, 23.462], [8.214, 7.092, 23.096], [2.962, 2.993, 23.52], [6.428, 8.937, 16.295], [8.083, 2.039, 17.749], [1.215, 8.561, 21.698], [9.959, 5.803, 23.464], [2.966, 9.677, 21.995], [4.843, 10.014, 15.916], [0.768, 0.555, 15.059], [7.856, 9.194, 15.182], [9.609, 8.742, 15.948], [4.781, 2.317, 15.871], [9.67, 2.821, 15.642], [6.588, 7.186, 19.053], [0.012, 9.495, 14.241], [8.284, 4.59, 17.873], [1.335, 2.069, 17.357], [8.815, 10.486, 14.302], [6.524, 8.866, 18.195], [3.142, 8.026, 14.254], [1.118, 5.286, 15.134], [2.895, 1.996, 19.547], [6.064, 3.71, 16.151], [9.357, 6.336, 14.577], [2.663, 4.645, 14.549], [10.182, 9.91, 19.756], [9.449, 1.698, 14.263]]}, "structure_after_r2SCAN": {"cell_angstrom": [10.5, 10.5, 29.0], "elements": "O O Si O O O O Si Si O O Si O O O Si O O Si Si Si O O Si O O O Si O O Si Si O O O O O Si Si O O O Si Si O O Si O O Si O O O O O O O O O Si O Si Si O O O O Si Si O O Si O Hf O Hf O Hf Hf O O Hf Hf O O O O Hf O O O O O O O Hf O Hf O Hf O Hf O O Hf O O Hf O O O Hf O Hf O O O O O Hf O O O Hf O O O O Hf Hf O Hf Hf Hf O O O Hf O O O O O Hf Ga O Ga O Ga O O Ga O O O Ga Ga O O O O Ga O Ga", "tags": "01110100010100111001001000001100110001001010111011101010000110101111011111221112112122221122211211111212211122222222111112111212122112122221122211111111111111111111", "positions_angstrom": [[2.293, 9.936, 7.45], [7.788, 0.878, 10.475], [2.006, 0.945, 16.064], [2.776, 5.507, 10.946], [10.026, 10.475, 7.656], [7.871, 8.052, 13.564], [7.614, 9.796, 6.347], [3.198, 8.731, 6.856], [0.568, 2.601, 8.923], [4.362, 1.425, 12.731], [9.346, 1.275, 5.559], [4.223, 10.473, 12.005], [1.461, 1.271, 8.931], [9.196, 4.045, 5.69], [5.487, 3.813, 12.729], [6.932, 6.517, 9.835], [6.998, 6.359, 15.332], [6.15, 9.936, 8.502], [1.002, 10.329, 8.35], [6.76, 4.508, 11.973], [3.392, 6.002, 7.732], [3.493, 7.612, 8.009], [7.661, 5.326, 13.028], [0.441, 7.893, 6.056], [5.853, 1.203, 6.541], [0.282, 7.858, 7.697], [1.754, 5.787, 7.799], [6.083, 5.442, 6.998], [8.022, 7.532, 10.096], [5.372, 10.482, 10.867], [0.398, 6.431, 8.508], [9.341, 2.633, 6.479], [6.171, 5.599, 10.913], [3.866, 3.104, 10.721], [2.081, 8.043, 5.784], [0.166, 2.857, 7.381], [4.703, 9.292, 6.374], [2.994, 4.227, 9.967], [6.062, 10.117, 6.886], [10.09, 9.16, 5.475], [2.87, 3.522, 13.104], [6.029, 2.026, 9.001], [1.53, 6.467, 11.274], [9.2, 10.286, 6.25], [0.898, 9.439, 9.715], [1.525, 3.736, 9.547], [1.505, 9.44, 11.206], [9.614, 5.577, 7.912], [9.442, 2.14, 12.382], [4.142, 2.958, 12.306], [9.74, 2.523, 9.831], [6.267, 6.156, 8.441], [3.959, 6.308, 14.351], [4.55, 5.86, 6.531], [2.785, 10.424, 11.28], [10.116, 6.56, 5.544], [7.469, 5.895, 6.225], [5.995, 3.833, 7.002], [8.076, 2.392, 7.459], [6.36, 0.562, 9.724], [4.302, 9.29, 13.134], [9.087, 5.544, 6.335], [8.655, 2.185, 10.982], [3.85, 4.76, 8.702], [0.434, 9.757, 12.344], [1.364, 7.918, 14.243], [2.141, 7.939, 11.5], [0.578, 6.428, 14.147], [6.465, 2.39, 7.484], [7.603, 3.437, 11.129], [0.441, 6.473, 10.086], [7.995, 6.532, 14.057], [4.687, 7.143, 17.226], [8.542, 0.952, 19.055], [5.052, 0.776, 21.21], [8.544, 2.038, 22.789], [1.59, 7.666, 17.581], [1.463, 6.17, 19.044], [3.264, 3.63, 17.866], [6.79, 3.189, 23.218], [6.068, 0.994, 15.042], [5.281, 5.676, 15.841], [10.291, 4.624, 21.687], [10.366, 2.13, 18.981], [5.052, 6.026, 21.204], [10.298, 0.748, 23.163], [1.541, 0.781, 21.206], [5.046, 7.286, 22.786], [5.035, 2.303, 17.548], [1.465, 4.666, 17.706], [10.3, 8.439, 23.216], [8.548, 8.754, 21.403], [5.049, 8.753, 21.398], [5.052, 9.982, 17.665], [9.97, 7.369, 18.758], [5.045, 2.038, 22.789], [8.55, 9.851, 17.812], [5.065, 6.288, 19.106], [6.74, 10.097, 19.564], [6.876, 3.493, 17.826], [3.548, 1.082, 15.699], [1.542, 2.039, 22.788], [3.61, 8.934, 15.692], [1.541, 3.505, 21.396], [1.544, 7.289, 22.783], [3.228, 10.097, 19.482], [0.792, 5.956, 12.609], [10.174, 3.407, 17.262], [6.801, 0.748, 23.161], [5.044, 3.5, 21.394], [3.294, 5.996, 23.148], [10.297, 9.876, 21.69], [8.54, 6.032, 21.206], [3.293, 4.619, 21.684], [8.542, 3.504, 21.398], [1.536, 6.029, 21.203], [6.817, 4.855, 19.554], [3.259, 4.892, 19.514], [5.078, 4.795, 17.776], [10.415, 8.934, 17.62], [3.363, 7.387, 19.381], [3.295, 8.436, 23.214], [6.788, 2.08, 19.344], [5.035, 0.948, 19.107], [10.288, 4.985, 19.63], [6.795, 5.996, 23.162], [1.672, 10.275, 17.284], [6.795, 8.438, 23.22], [3.345, 8.66, 17.785], [6.8, 9.871, 21.692], [8.552, 0.781, 21.207], [1.548, 0.996, 19.117], [8.543, 6.034, 19.119], [6.793, 4.623, 21.688], [3.781, 3.948, 15.766], [10.292, 3.19, 23.216], [3.295, 0.747, 23.156], [8.546, 7.286, 22.79], [3.294, 3.188, 23.214], [6.654, 9.032, 16.021], [8.428, 2.203, 17.45], [1.547, 8.756, 21.392], [10.291, 5.997, 23.158], [3.298, 9.872, 21.689], [5.072, 10.104, 15.601], [1.013, 0.659, 14.839], [8.068, 9.266, 14.918], [9.836, 8.808, 15.726], [5.092, 2.406, 15.57], [10.011, 2.978, 15.398], [6.894, 7.351, 18.748], [0.204, 9.58, 14.124], [8.602, 4.76, 17.565], [1.669, 2.216, 17.082], [9.023, 10.612, 14.176], [6.823, 9.034, 17.903], [3.288, 8.073, 14.089], [1.341, 5.402, 15.102], [3.218, 2.163, 19.279], [6.347, 3.817, 15.844], [9.538, 6.343, 14.546], [2.816, 4.739, 14.372], [10.483, 10.097, 19.468], [9.664, 1.802, 14.106]]}, "run_times": ["melt and quench of 2 cells with the learned potential PET-MAD, 64 runs (164 atoms): 2,658 to 6,344 s each on 4 vCPUs (AMD EPYC, Intel Xeon).", "r²SCAN relaxation, 128 runs (164 atoms): 89 to 1,094 s each on 16 vCPUs (AMD EPYC, Intel Xeon).", "HSE06 single point, 4 runs (164 atoms): 358 to 728 s each on 16 vCPUs (AMD EPYC, Intel Xeon)."]}